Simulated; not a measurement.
{"title": "First ligand exchange, on hydroxylated α-Al₂O₃(0001), with 15.3 bridging OH per nm²: HfCl₄ binds at O–H and loses Cl as HCl", "sort": "first ligand exchange", "process": "Steps of this sort occur in a precursor's half-cycle of atomic layer deposition. These molecules and this surface are one of many combinations that were calculated for comparison, and need not be a working process.", "equation": "O–H* + HfCl₄ → O–HfCl₃* + HCl", "notation": "A star marks what is bound to the surface.", "surface": "hydroxylated α-Al₂O₃(0001), with 15.3 bridging OH per nm²", "molecules": ["HfCl₄, hafnium tetrachloride", "HCl, hydrogen chloride"], "series": [{"series": "on several surfaces: HfCl₄ binds at X–H and loses Cl as HCl", "what_changes": "the surface", "here": "hydroxylated α-Al₂O₃(0001), with 15.3 bridging OH per nm²"}, {"series": "on hydroxylated α-Al₂O₃(0001), with 15.3 bridging OH per nm²: MCl₄ binds at O–H and loses Cl as HCl", "what_changes": "the central atom M", "here": "Hf"}, {"series": "on hydroxylated α-Al₂O₃(0001), with 15.3 bridging OH per nm²: HfL₄ binds at O–H and loses L as HL", "what_changes": "the ligand L", "here": "Cl"}, {"series": "on hydroxylated α-Al₂O₃(0001), with 15.3 bridging OH per nm²: HfCl₄ loses one Cl after another, the first as it arrives from the gas", "what_changes": "the number of ligands already lost", "here": 0}], "method": {"slab": "The slab was cut from the bulk crystal, with 4 Al–O₃–Al layers, of which the lowest is held. Each outer Al was replaced by three H. Its back is bare and relaxed. The cell has r²SCAN+rVV10's own lattice constants. For this record DFT relaxed all but the 35 held atoms of the slab's 154 (Al₄₉H₂₁O₈₄), in a periodic cell of 12.58 by 12.58 Å at 120° (1.37 nm²) that is 22.5 Å high.", "dft": "Plane-wave PAW DFT in our DFT code, with a cutoff of 540 eV (around which the plane waves fade out), the Γ point alone, Gaussian smearing of 0.01 eV and a dipole correction. Each gas is one molecule in a box, at the same cutoff. Structures were converged on r²SCAN+rVV10's own forces, to 0.03 eV/Å unless a doubt says otherwise, by our optimiser, in which a learned potential only chooses the next point. Each energy is then a single point with a search for lower electronic states, magnetic ones included. The values in HSE06-D3(BJ), rev-vdW-DF2, RPBE and ωB97M-V are such single points on r²SCAN+rVV10's structures, and not those methods' own minima or saddles. RPBE has no dispersion term, so can put a state that dispersion binds, as it does a large adsorbed molecule, far too high.", "search": "Paths were searched with the potential PET-MAD (PET-MAD-S 1.6, learned from r²SCAN without spin), with D3(BJ) added. From 28 choices of reacting atoms it relaxed 239 poses with the bonds half made, tried to climb from 33 of them to saddles, and drove the bonds from 20 other starts, and found 35 paths, repeats included. The choices were of these sorts: at an OH bonded to two Al, with that group's own hydrogen; at an OH bonded to two Al, with the proton of a neighbour, an OH bonded to two Al; at an OH bonded to two Al, with that group's own hydrogen, from a start that also touches an OH bonded to two Al. A second learned potential made 177 further searches for saddles and relaxed 200 poses of the adsorbed gas. 9 of the lowest paths were then tried in DFT. The record gives one that runs downhill from the gas if there is one, and otherwise the lowest, preferring those without side reactions. Each saddle has a negative curvature in DFT, and was followed down on both sides. A lower path, or another reaction altogether, may exist. Any barrier between the gas and the path's start wasn't searched for in DFT.", "zero_point_terms": "They are harmonic, from the vibrations of 12 atoms at and around the reacting bonds, with all the others held. Each is for r²SCAN+rVV10's own states, and needn't suit a method whose value is between others. ", "warnings": "The optimiser's points go through the program's interface for dynamics, which can warn of a trajectory's energy whenever the search jumps to an unrelated structure. A real change of electronic state at a given structure shows against its single point, and is then listed as a doubt."}, "known_errors": ["This sort of step missed our check against measurements. Against 4 measured apparent activation energies, of silanes with silica's OH and of water with Al–CH₃, with zero-point terms added, r²SCAN+rVV10 was off by 0.27 eV on average (31% of their mean size), and too low in 2. On the same structures the error was 0.26 eV (30%) in HSE06-D3(BJ), 0.28 eV (33%) in rev-vdW-DF2, 0.48 eV (56%) in RPBE. Of 5 differences over 0.3 eV between those cases, r²SCAN+rVV10 had the right sign in 3, and was off by 0.45 eV (55%) on average. One reference was measured in supercritical CO₂, and one is our slope through two measured rates. No barrier of a metal precursor, or on a nitride, was checked. As a rough test of energies, one molecule's ligand exchanges in r²SCAN+rVV10 released this share of a whole cycle's measured heat, which includes the film's condensation: 72% for Al₂O₃.", "In 97 random steps of this kind, searched with one potential, a second search with twice the tries found a path more than 0.1 eV lower, or one with no barrier, in 16, where barriers averaged 0.9 eV. Three slower ones hadn't ended, and neither search can find a mechanism that wasn't among its routes.", "On our structures, mostly of non-metals, VASP's single points repeated 133 of r²SCAN+rVV10's barriers to 0.008 eV on average (1% of their mean size), and 159 reaction energies to 0.012 eV (1%). A finer k-mesh moved such values by under 0.01 eV on average (under 1%), and by 0.17 eV at most.", "Energies are electronic ones, extrapolated to no smearing, with no zero-point, thermal or entropy terms and no spin–orbit coupling. They hold for this slab and coverage, and the slab's size wasn't varied for this case."], "doubts": ["Some of these results are doubtful; see the notes after them."], "reacting_bonds": {"site_and_mechanism": "at an OH bonded to two Al, with that group's own hydrogen, from a start that also touches an OH bonded to two Al", "bonds_to_form": ["H135–Cl156", "Hf155–O114"], "bonds_to_break": ["O114–H135"], "pairs_that_the_search_drew_together": ["Hf155–O128"], "bonds_free_to_break_or_stay": ["Hf155–Cl156"]}, "outcome": "One saddle was found on the path.", "values": [{"quantity": "barrier", "definition": "The energy of the saddle less that of the path's start.", "eV": {"r²SCAN+rVV10": 1.09, "HSE06-D3(BJ)": 1.15, "rev-vdW-DF2": 1.01, "RPBE": 0.95, "ωB97M-V": 1.2}, "agreement": "The slab's 4 methods with dispersion span 0.19 eV, or 17% of r²SCAN+rVV10's value.", "zero_point_term_to_add_eV": {"r²SCAN+rVV10": -0.15}}, {"quantity": "saddle's energy from the gas", "definition": "The energy of the saddle less that of the reactants apart. It's negative where the saddle lies below the gas's level.", "eV": {"r²SCAN+rVV10": -1.57, "HSE06-D3(BJ)": -1.79, "rev-vdW-DF2": -1.34, "RPBE": 0.35, "ωB97M-V": -1.65}, "agreement": "The slab's 4 methods with dispersion agree on the sign, and span 0.45 eV, or 29% of r²SCAN+rVV10's value. RPBE, without dispersion, has the opposite sign to r²SCAN+rVV10.", "zero_point_term_to_add_eV": {"r²SCAN+rVV10": -0.12}}, {"quantity": "reverse barrier, with further reactions", "definition": "The energy of the saddle less that of the path's end. It isn't that of the equation as written, since other bonds have changed too (in the path's end, O129–H135 formed, and H135–Cl156 parted).", "eV": {"r²SCAN+rVV10": 0.89, "HSE06-D3(BJ)": 0.95, "rev-vdW-DF2": 0.88, "RPBE": 1.0, "ωB97M-V": 0.85}, "agreement": "The slab's 4 methods with dispersion span 0.10 eV, or 11% of r²SCAN+rVV10's value.", "zero_point_term_to_add_eV": {"r²SCAN+rVV10": -0.07}}, {"quantity": "adsorption energy", "definition": "The energy of the path's start less that of the reactants apart. It's negative where the gas binds, before it reacts. Only places near the reacting sites were searched.", "eV": {"r²SCAN+rVV10": -2.66, "HSE06-D3(BJ)": -2.94, "rev-vdW-DF2": -2.35, "RPBE": -0.6, "ωB97M-V": -2.85}, "agreement": "The slab's 4 methods with dispersion agree on the sign, and span 0.59 eV, or 22% of r²SCAN+rVV10's value. RPBE, without dispersion, has the same sign as r²SCAN+rVV10.", "zero_point_term_to_add_eV": {"r²SCAN+rVV10": 0.03}}, {"quantity": "reaction energy", "definition": "The energy of the products apart less that of the reactants apart. It's negative where the step releases energy. The surface after was relaxed from this path's end, and may not be in its lowest form.", "eV": {"r²SCAN+rVV10": -1.74, "HSE06-D3(BJ)": -2.0, "rev-vdW-DF2": -1.54, "RPBE": -0.48, "ωB97M-V": -1.93}, "agreement": "The slab's 4 methods with dispersion agree on the sign, and span 0.46 eV, or 26% of r²SCAN+rVV10's value. RPBE, without dispersion, has the same sign as r²SCAN+rVV10.", "zero_point_term_to_add_eV": {"r²SCAN+rVV10": -0.14}}, {"quantity": "reaction energy to the lowest product found", "definition": "The same equation's energy, to the lowest product of a separate search over sites and conformers, which a learned potential proposed and DFT relaxed. No path to that product was calculated. This case's series take this value. Its route or site, before it relaxed: at an OH bonded to two Al, with that group's own hydrogen, from a start that also touches an OH bonded to two Al. In it O114 is bonded to H135, Al110, Al100 and Hf155; O121 is bonded to Al107, Al100 and Hf155; Hf155 is bonded to O121, O128, O114, Cl158, Cl159 and Cl156.", "eV": {"r²SCAN+rVV10": -1.88, "HSE06-D3(BJ)": -2.15, "rev-vdW-DF2": -1.69, "RPBE": -0.61, "ωB97M-V": -2.07}, "agreement": "The slab's 4 methods with dispersion agree on the sign, and span 0.46 eV, or 24% of r²SCAN+rVV10's value. RPBE, without dispersion, has the same sign as r²SCAN+rVV10."}, {"quantity": "reaction energy before anything leaves, with further reactions", "definition": "The energy of the path's end less that of the reactants apart. It isn't that of the equation as written, since other bonds have changed too (in the path's end, O129–H135 formed, and H135–Cl156 parted).", "eV": {"r²SCAN+rVV10": -2.46, "HSE06-D3(BJ)": -2.75, "rev-vdW-DF2": -2.23, "RPBE": -0.64, "ωB97M-V": -2.5}, "agreement": "The slab's 4 methods with dispersion agree on the sign, and span 0.52 eV, or 21% of r²SCAN+rVV10's value. RPBE, without dispersion, has the same sign as r²SCAN+rVV10.", "zero_point_term_to_add_eV": {"r²SCAN+rVV10": -0.05}}, {"quantity": "desorption energy of what leaves, with further reactions", "definition": "The energy of the products apart less that of the path's end. It includes the surface's relaxation afterwards, and no barrier to it was searched for. It isn't that of the equation as written, since other bonds have changed too (in the path's end, O129–H135 formed, and H135–Cl156 parted).", "eV": {"r²SCAN+rVV10": 0.72, "HSE06-D3(BJ)": 0.74, "rev-vdW-DF2": 0.68, "RPBE": 0.16, "ωB97M-V": 0.57}, "agreement": "The slab's 4 methods with dispersion agree on the sign, and span 0.17 eV, or 24% of r²SCAN+rVV10's value. RPBE, without dispersion, has the same sign as r²SCAN+rVV10.", "zero_point_term_to_add_eV": {"r²SCAN+rVV10": -0.09}}], "rate_constants": {"about": "log₁₀ of rates in s⁻¹ over one saddle at one site, by harmonic transition-state theory. Each takes its method's energies, and r²SCAN+rVV10's quantum vibrations of the atoms that the zero-point terms cover, with those under 50 cm⁻¹ raised to that. The spread is that of the methods with dispersion. It isn't the whole error, since tunnelling, other paths, anharmonic motion and the other atoms' entropy are left out. None is given where a barrier is too low for the theory, or from a molecule that the method binds by under 3kT. They haven't been checked against measurements, and aren't rates of growth or etching.", "tables": [{"of": "From the path's start over the saddle. The molecule can desorb instead, so this doesn't rank gases by how readily they react.", "rates": [{"celsius": 100, "log10_per_second": {"r²SCAN+rVV10": 0.2, "HSE06-D3(BJ)": -0.6, "rev-vdW-DF2": 1.3, "RPBE": 2.1, "ωB97M-V": -1.3}, "spread_in_decades": 2.6}, {"celsius": 200, "log10_per_second": {"r²SCAN+rVV10": 3.0, "HSE06-D3(BJ)": 2.3, "rev-vdW-DF2": 3.8, "RPBE": 4.4, "ωB97M-V": 1.7}, "spread_in_decades": 2.1}, {"celsius": 300, "log10_per_second": {"r²SCAN+rVV10": 4.8, "HSE06-D3(BJ)": 4.2, "rev-vdW-DF2": 5.5, "RPBE": 5.9, "ωB97M-V": 3.7}, "spread_in_decades": 1.8}, {"celsius": 400, "log10_per_second": {"r²SCAN+rVV10": 6.0, "HSE06-D3(BJ)": 5.6, "rev-vdW-DF2": 6.6, "RPBE": 7.0, "ωB97M-V": 5.1}, "spread_in_decades": 1.5}]}]}, "states": {"about": "All of these are r²SCAN+rVV10's, unless a key names another method. An atom's number is its place in the cell, and a bonded neighbour is any atom within about 1.3 times the sum of the covalent radii, which at a saddle can be a mere contact. Energies count from the surface before the step, with any arriving gas far away. An imaginary wavenumber is from DFT's curvature along a direction that the optimiser's model gave, so its size is a lower limit. Stiff vibrations are the harmonic ones above 1300 cm⁻¹, of the atoms around the reacting bonds alone. A slab's gap and edges are those of the whole thin slab at its k-points, surface states and underside included, so they aren't the material's own. Where a molecule has no bound empty level, its LUMO is a state of its box. The dipole is the whole cell's, and is positive where its positive end is on top.", "in_order": [{"state": "the surface before the step", "is": "a minimum", "lengths_Å": {"O114–H135": 0.96}, "stiff_vibrations_per_cm": [3614, 3838], "bonded_neighbours_Å": {"O114": "H135 0.96, Al110 1.83, Al100 1.94", "O128": "H151 0.97, Al109 1.82, Al100 1.93", "H135": "O114 0.96"}, "bader_charges_e": {"O114": -1.43, "O128": -1.5, "H135": 0.57}, "gap_eV": {"r²SCAN+rVV10": 5.0, "HSE06-D3(BJ)": 5.69}, "band_edges_from_the_vacuum_eV": {"r²SCAN+rVV10": {"highest_filled": -5.57, "lowest_empty": -0.57}, "HSE06-D3(BJ)": {"highest_filled": -6.32, "lowest_empty": -0.63}}, "dipole_e_Å": 0.84}, {"state": "the arriving gas", "is": "a molecule of HfCl₄", "lengths_Å": {"Hf155–Cl156": 2.3}, "bonded_neighbours_Å": {"Hf155": "Cl157 2.30, Cl156 2.30, Cl158 2.30, Cl159 2.30", "Cl156": "Hf155 2.30"}, "bader_charges_e": {"Hf155": 2.39, "Cl156": -0.6}, "homo_lumo_gap_eV": {"r²SCAN+rVV10": 5.88, "HSE06-D3(BJ)": 6.82}}, {"state": "the path's start", "is": "a minimum", "energy_eV": -2.66, "lengths_Å": {"H135–Cl156": 2.73, "Hf155–O114": 2.33, "O114–H135": 0.98, "Hf155–O128": 2.25, "Hf155–Cl156": 2.47}, "stiff_vibrations_per_cm": [3407, 3471], "bonded_neighbours_Å": {"O114": "H135 0.98, Al110 1.90, Al100 1.99, Hf155 2.33", "O128": "H151 0.98, Al109 1.90, Al100 2.00, Hf155 2.25", "H135": "O114 0.98", "Hf155": "O121 2.21, O128 2.25, O114 2.33, Cl157 2.43, Cl159 2.47, Cl156 2.47, Cl158 2.54", "Cl156": "Hf155 2.47"}, "bader_charges_e": {"O114": -1.47, "O128": -1.47, "H135": 0.64, "Hf155": 2.59, "Cl156": -0.69, "sum over the atoms from the gas": -0.15}, "gap_eV": {"r²SCAN+rVV10": 4.43, "HSE06-D3(BJ)": 5.42}, "dipole_e_Å": -0.68, "other_bonds_since_the_reactants": "O121–Hf155 formed"}, {"state": "the saddle", "is": "a saddle", "energy_eV": -1.57, "lengths_Å": {"H135–Cl156": 1.4, "Hf155–O114": 2.07, "O114–H135": 1.51, "Hf155–O128": 2.24, "Hf155–Cl156": 3.0}, "angles_deg": {"O114–H135–Cl156": 157, "Hf155–Cl156–H135": 54, "H135–O114–Hf155": 84, "Cl156–Hf155–O114": 65}, "imaginary_wavenumber_per_cm": 216, "stiff_vibrations_per_cm": [1597, 3413], "bonded_neighbours_Å": {"O114": "Al110 1.87, Al100 2.06, Hf155 2.07", "O128": "H151 0.98, Al109 1.87, Al100 2.02, Hf155 2.24", "H135": "Cl156 1.40", "Hf155": "O114 2.07, O121 2.22, O128 2.24, Cl158 2.41, Cl157 2.41, Cl159 2.47, Cl156 3.00", "Cl156": "H135 1.40, Hf155 3.00"}, "bader_charges_e": {"O114": -1.48, "O128": -1.47, "H135": 0.45, "Hf155": 2.6, "Cl156": -0.5}, "gap_eV": {"r²SCAN+rVV10": 4.91, "HSE06-D3(BJ)": 5.92}, "dipole_e_Å": -0.51, "other_bonds_since_the_reactants": "O121–Hf155 formed"}, {"state": "the path's end", "is": "a minimum", "energy_eV": -2.46, "lengths_Å": {"H135–Cl156": 1.67, "Hf155–O114": 2.0, "O114–H135": 3.08, "Hf155–O128": 2.29, "Hf155–Cl156": 4.6}, "stiff_vibrations_per_cm": [1603, 3458], "bonded_neighbours_Å": {"O114": "Al110 1.80, Al100 1.94, Hf155 2.00", "O128": "H151 0.98, Al109 1.85, Al100 2.05, Hf155 2.29", "H135": "O129 1.11, Cl156 1.67", "Hf155": "O114 2.00, O121 2.23, O128 2.29, Cl158 2.35, Cl157 2.39, Cl159 2.45", "Cl156": "H135 1.67"}, "bader_charges_e": {"O114": -1.52, "O128": -1.49, "H135": 0.59, "Hf155": 2.59, "Cl156": -0.7}, "gap_eV": {"r²SCAN+rVV10": 5.02, "HSE06-D3(BJ)": 5.74}, "dipole_e_Å": -0.84, "other_bonds_since_the_reactants": "O121–Hf155 and O129–H135 formed"}, {"state": "the surface after the step", "is": "a minimum", "lengths_Å": {"Hf155–O114": 1.98, "Hf155–O128": 2.27}, "stiff_vibrations_per_cm": [3447], "bonded_neighbours_Å": {"O114": "Al110 1.82, Al100 1.92, Hf155 1.98", "O128": "H151 0.98, Al109 1.85, Al100 2.08, Hf155 2.27", "Hf155": "O114 1.98, O121 2.22, O128 2.27, Cl158 2.37, Cl157 2.40, Cl159 2.46"}, "bader_charges_e": {"O114": -1.51, "O128": -1.48, "Hf155": 2.6}, "gap_eV": {"r²SCAN+rVV10": 5.13, "HSE06-D3(BJ)": 6.24}, "band_edges_from_the_vacuum_eV": {"r²SCAN+rVV10": {"highest_filled": -7.12, "lowest_empty": -2.0}, "HSE06-D3(BJ)": {"highest_filled": -7.9, "lowest_empty": -1.66}}, "dipole_e_Å": -0.34, "other_bonds_since_the_reactants": "O121–Hf155 formed"}, {"state": "the leaving gas", "is": "a molecule of HCl", "lengths_Å": {"H135–Cl156": 1.28}, "stiff_vibrations_per_cm": [2969], "bonded_neighbours_Å": {"H135": "Cl156 1.28", "Cl156": "H135 1.28"}, "bader_charges_e": {"H135": 0.29, "Cl156": -0.29}, "homo_lumo_gap_eV": {"r²SCAN+rVV10": 7.77, "HSE06-D3(BJ)": 8.29}}]}, "structures": {"about": "Positions in Å of the reacting groups and the atoms that hold them, with the vacuum along +z. The slab is periodic in its plane, so two bonded atoms may be printed a cell apart. The minima and saddles are r²SCAN+rVV10's.", "the path's start": "Al100 1.79 5.20 11.21; Al109 3.59 3.12 11.70; Al110 2.69 7.79 11.73; O114 1.54 6.57 12.63; O121 0.71 4.24 12.56; O128 3.13 4.71 12.62; O129 2.27 9.30 12.62; H135 0.65 6.98 12.65; H151 3.91 5.32 12.65; Hf155 1.73 5.02 14.35; Cl156 0.03 6.57 15.27; Cl157 3.33 6.57 15.33; Cl158 0.04 3.34 15.23; Cl159 3.24 3.32 15.30", "the saddle": "Al100 1.81 5.19 11.26; Al109 3.60 3.09 11.68; Al110 2.66 7.76 11.77; O114 1.62 6.58 12.77; O121 0.73 4.22 12.60; O128 3.19 4.65 12.63; O129 2.26 9.30 12.62; H135 1.15 7.50 13.87; H151 3.98 5.24 12.64; Hf155 1.81 5.19 14.30; Cl156 0.82 7.88 15.17; Cl157 3.70 6.20 15.40; Cl158 -0.26 4.75 15.45; Cl159 2.62 3.06 15.26", "the path's end": "Al100 1.80 5.20 11.27; Al109 3.60 3.09 11.70; Al110 2.67 7.71 11.73; O114 1.62 6.56 12.64; O121 0.68 4.25 12.64; O128 3.21 4.63 12.65; O129 2.38 9.32 12.66; H135 2.01 9.42 13.69; H151 4.00 5.21 12.65; Hf155 1.74 5.38 14.25; Cl156 1.32 9.87 15.15; Cl157 3.61 6.34 15.38; Cl158 -0.08 6.16 15.51; Cl159 1.88 3.17 15.31"}, "notes_on_the_results": {"doubts": ["By the path's end, O129–H135 formed, and H135–Cl156 parted too. The equation doesn't show that, and the energies include it."]}, "run_times": ["search for the step's paths with the learned potential PET-MAD and D3(BJ) (159 atoms): 5,697 s on 16 vCPUs (Intel Xeon).", "first guesses at the step's saddles with the learned potential PET-MAD and D3(BJ) (159 atoms): 363 s on 16 vCPUs (Intel Xeon).", "searches for saddles and their ends with a learned potential, and not DFT, 3 runs (159 atoms): 41 to 402 s each on one shared H100.", "turning groups about their bonds, with no energies: 2 s on 4 vCPUs (AMD EPYC).", "relaxations with a learned potential, and not DFT, 2 runs (157 to 159 atoms): 36 to 52 s each on one shared H100.", "checks of the proposed structures with the learned potential PET-MAD and D3(BJ), 2 runs (159 atoms): 33 to 260 s each on 8 vCPUs (AMD EPYC).", "r²SCAN+rVV10 relaxation in our DFT code, with the learned potential PET-MAD choosing the steps, 9 runs (154 to 159 atoms): 35 to 57 s each on 16 vCPUs (AMD EPYC).", "r²SCAN+rVV10 single point in our DFT code, with a search for lower electronic states, 12 runs (154 to 159 atoms): 46 to 89 s each on 16 vCPUs (AMD EPYC).", "r²SCAN+rVV10 relaxation of a molecule in our DFT code, with the learned potential PET-MAD choosing the steps, 2 runs (2 to 5 atoms): 17 to 24 s each on 8 vCPUs (AMD EPYC, Intel Xeon).", "r²SCAN+rVV10 single point of a molecule in our DFT code, with a search for lower electronic states, 2 runs (2 to 5 atoms): 29 to 31 s each on 8 vCPUs (AMD EPYC, Intel Xeon).", "r²SCAN+rVV10 search for saddles and their ends in our DFT code, with the learned potential PET-MAD choosing the steps (159 atoms): 1,134 s on 16 vCPUs (AMD EPYC).", "search for the lowest product with the learned potential PET-MAD and D3(BJ) (159 atoms): 407 s on 16 vCPUs (Intel Xeon).", "rev-vdW-DF2 single point in our DFT code, with a search for lower electronic states, 2 runs (154 to 157 atoms): 28 to 37 s each on 16 vCPUs (AMD EPYC).", "RPBE single point in our DFT code, with a search for lower electronic states, 2 runs (154 to 157 atoms): 21 to 26 s each on 16 vCPUs (AMD EPYC).", "HSE06-D3(BJ) single point in our DFT code, with a search for lower electronic states, 2 runs (154 to 157 atoms): 16 to 17 s each on one H200.", "ωB97M-V single point in our DFT code, with a search for lower electronic states, 2 runs (154 to 157 atoms): 19 to 23 s each on one H200.", "rev-vdW-DF2 single point of a molecule in our DFT code, with a search for lower electronic states, 2 runs (2 to 5 atoms): 19 to 22 s each on 8 vCPUs (AMD EPYC, Intel Xeon).", "RPBE single point of a molecule in our DFT code, with a search for lower electronic states, 2 runs (2 to 5 atoms): 7 to 8 s each on 8 vCPUs (AMD EPYC, Intel Xeon).", "HSE06-D3(BJ) single point of a molecule in our DFT code, with a search for lower electronic states, 2 runs (2 to 5 atoms): 12 to 24 s each on 8 vCPUs (AMD EPYC).", "ωB97M-V single point of a molecule in our DFT code, with a search for lower electronic states, 2 runs (2 to 5 atoms): 43 to 49 s each on 8 vCPUs (AMD EPYC, Intel Xeon).", "rev-vdW-DF2 single points on 4 structures in our DFT code, with a search for lower electronic states (159 atoms): 151 s on 16 vCPUs (AMD EPYC).", "RPBE single points on 4 structures in our DFT code, with a search for lower electronic states (159 atoms): 129 s on 16 vCPUs (AMD EPYC).", "HSE06-D3(BJ) single points on 4 structures in our DFT code, with a search for lower electronic states (159 atoms): 55 s on one H200.", "ωB97M-V single points on 4 structures in our DFT code, with a search for lower electronic states (159 atoms): 95 s on one H200.", "r²SCAN+rVV10 force constants by finite differences in our DFT code, 5 runs (154 to 159 atoms): 318 to 566 s each on 16 vCPUs (AMD EPYC).", "r²SCAN+rVV10 force constants by finite differences in our DFT code, 2 runs (2 to 5 atoms): 35 to 82 s each on 8 vCPUs (AMD EPYC, Intel Xeon)."]}